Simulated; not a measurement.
{"formula": "K2Fe(PO4)2", "space_group": "P-3", "property": "electric field gradients and quadrupole couplings", "method": {"name": "r²SCAN+U (U = 2.5 eV on Fe)", "program": "dft", "known_error": "In our tests on 74 crystals, none a known magnet or with a U, 83 quadrupole couplings lay typically 10% from the measured ones, but small ones can be far off, and in four salts with nearly degenerate d orbitals Fe's Mössbauer splittings were mostly 1.6 to 3 times too large."}, "notes": ["The gradients are for atoms at rest. Vzz is the tensor's principal value of largest size. A coupling is the size of eQVzz/h, for the isotope's tabulated quadrupole moment Q (Stone, IAEA, INDC(NDS)-0833, 2021). A site's number counts its element's sites in the structure's order.", "The remaining notes are on the crystal's structure and ground state.", "In our tests on oxides, the gap in r²SCAN with a U missed measured ones by 0.5 eV on average, and was about as often too wide as too narrow.", "r²SCAN+U can choose the wrong magnetic order, or give one to a crystal that really has none."], "caution": "Some of these results are doubtful; see the notes after them.", "values": {"sites": {"K": {"Vzz_1e21_V_per_m2": -1.83, "asymmetry": 0.03, "Vzz_axis": "towards a neighbouring O", "isotope": "39K", "quadrupole_coupling_size_MHz": 2.67, "highest_NQR_line_MHz": 1.34}, "Fe": {"Vzz_1e21_V_per_m2": 1.57, "asymmetry": 0.07}, "P": {"Vzz_1e21_V_per_m2": 1.27, "asymmetry": 0.88}, "O1": {"Vzz_1e21_V_per_m2": -6.02, "asymmetry": 0.96, "isotope": "17O", "quadrupole_coupling_size_MHz": 3.73, "highest_NQR_line_MHz": 0.992}, "O2": {"Vzz_1e21_V_per_m2": 9.62, "asymmetry": 0.52, "isotope": "17O", "quadrupole_coupling_size_MHz": 5.95, "highest_NQR_line_MHz": 1.7}}}, "structure": {"cell": {"a": 5.022, "c": 8.898}, "sites": [["K", "2d", "1/3", "2/3", 0.3467], ["Fe", "1a", 0, 0, 0], ["P", "2d", "1/3", "2/3", 0.8189], ["O", "2d", "1/3", "2/3", 0.6467], ["O", "6g", 0.0734, 0.3498, 0.8702]], "relaxed_in": "r²SCAN+U (U = 2.5 eV on Fe)", "starting_structure": "a calculated one, made by putting other elements into a structure from the Materials Project or the Crystallography Open Database and relaxing it with the learned potential PET-OMat"}, "ground_state": {"method": "r²SCAN+U", "program": "dft", "energy_above_hull_meV_per_atom": 82, "magnetic_order": "antiferromagnetic", "kind_of_order_is_decided_in_this_method": false}, "notes_on_the_results": {"notes": ["The gradients are those of the magnetic state, whose order, uneven filling of the orbitals or slight distortion can give a site a gradient or an asymmetry that the structure's symmetry forbids. Where it makes a site's atoms differ, the largest is given. Vzz runs from +8.84 to +9.62 at O2. An NQR line leaves out the hyperfine field of that order, which would split it.", "Where the asymmetry is near 1, Vzz's sign and axis say little.", "The remaining notes are on the crystal's structure and ground state.", "In its magnetic order, a distortion strains the crystal by up to 0.9% and shifts atoms by up to 0.07 Å, which is averaged out in the structure that is given.", "The electrons with a U may settle in several states, and this is the lowest that a search found in this cell."]}, "run_times": {"this_property": ["r²SCAN+U single point with electric field gradients (26 atoms, 288 k-points, spin-polarised): 1.8 min on 16 vCPUs (Intel Xeon)."]}}